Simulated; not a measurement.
{"formula": "Nb2CrRu", "space_group": "Fm-3m", "property": "relaxed structure and formation energy", "method": {"name": "r²SCAN", "program": "dft", "known_error": "On alloys and other crystals with few anions or none in our tests, it missed measured formation enthalpies by 0.05 eV per atom and volumes by 1.5% on average. Its competing phases and elements may have used any of our builds. Put on one zero, their energies agreed within 0.13 meV per atom in nine of ten, but about one magnetic run in fifty ended in another state."}, "notes": ["A learned potential took the relaxation's first steps, and DFT finished it. No distortion of lower symmetry was looked for, except any that an order of spins or orbitals brings, so the crystal may be unstable against one.", "The hull is built from a list of measured and predicted phases of these elements, in the same method. Most of those were relaxed by a learned potential and then loosely by DFT, which in a few left the potential's cell as it was.", "In our tests the cohesive energies of 22 transition metals missed by 0.4 eV per atom on average, and a compound carries its elements' errors in proportion.", "The states at the Fermi level are averaged over about 0.1 eV.", "The formation energy is relative to bcc Nb, antiferromagnetic bcc Cr and hcp Ru.", "Our list of phases has no other structure of this formula, so none was compared.", "The relaxed crystal is itself among the listed phases, one from the Materials Project.", "r²SCAN puts the magnetic metals Cr, Fe and Co too low in energy beside many of their compounds, so one that has been made can seem unstable, most of all where that element is among its competing phases. In our tests, the formation energies of CoSb, Co₂P, Zr₂Co, HfCo₂, FeGe, FeSi and Cr₃Si lay about 0.1 to 0.2 eV per atom above measured ones, but those of Pt's alloys with Cr or Fe (CrPt₃, FePt, FePt₃ and Fe₃Pt) lay about as far below."], "structure": {"cell": {"a": 6.249}, "sites": [["Nb", "8c", 0.25, 0.25, 0.25], ["Cr", "4a", 0, 0, 0], ["Ru", "4b", 0.5, 0.5, 0.5]], "relaxed_in": "r²SCAN", "before_relaxation": {"source": "a calculated one from the Alexandria database", "space_group": "Fm-3m", "cell": {"a": 6.289}, "sites": [["Nb", "8c", 0.25, 0.25, 0.25], ["Cr", "4a", 0, 0, 0], ["Ru", "4b", 0.5, 0.5, 0.5]]}}, "values": {"formation_energy_eV_per_atom": -0.135, "energy_above_hull_meV_per_atom": 71, "cohesive_energy_eV_per_atom": 5.8, "band_gap_eV": 0.0, "states_at_fermi_level_per_eV_per_atom": 0.38, "unenhanced_sommerfeld_coefficient_mJ_per_K2_per_mol_of_atoms": 0.89, "density_g_per_cm3": 9.23, "volume_Å3_per_atom": 15.25, "magnetic_order": "none", "dimensions_of_bonding": 3, "is_polar": false, "nearest_neighbours_Å": {"Nb–Cr": 2.71, "Nb–Ru": 2.71}, "neighbours": {"Nb": "4 Cr at 2.71 Å, 4 Ru at 2.71 Å and 6 Nb at 3.12 Å", "Cr": "8 Nb at 2.71 Å and 6 Ru at 3.12 Å", "Ru": "8 Nb at 2.71 Å and 6 Cr at 3.12 Å"}, "lowest_mixture_of_other_formulas": [{"formula": "Nb2Ru", "space_group": "P-3m1", "share_of_atoms": 0.75, "formation_energy_eV_per_atom": -0.275, "structure_is_from": "OQMD"}, {"formula": "Cr", "share_of_atoms": 0.25}], "energy_above_that_mixture_meV_per_atom": 71}, "notes_on_the_results": {"notes": ["No lower state came from starting with parallel or opposed spins."]}, "run_times": {"relaxation_and_ground_state": ["The learned potential PET-OMat, first guess at the structure, which DFT may not use (4 atoms): 9 s on 4 vCPUs (AMD EPYC).", "r²SCAN single point, 11 runs: from 4 s (4 atoms, 8×8×8 k-mesh, light settings) to 25 s (16 atoms, 128 k-points, spin-polarised, light settings) on 4 vCPUs (AMD EPYC), summing to 1.8 min.", "r²SCAN relaxation, 2 runs (4 atoms, 4 steps): 7 s (9×9×9 k-mesh) and 11 s (15×15×15 k-mesh) on 4 vCPUs (AMD EPYC).", "r²SCAN single point with band energies (4 atoms, 9×9×9 k-mesh, bands at 132 k-points): 8 s on 4 vCPUs (AMD EPYC).", "Together these used 9.7 vCPU-minutes."]}}